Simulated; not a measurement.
{"formula": "MgGeTeO6", "space_group": "P-31c", "property": "point defect", "of": {"defect": "Te vacancy"}, "method": {"name": "HSE06 supercell at one k-point, with the atoms held where r²SCAN left them after a search in PBEsol, and corrected for its size", "program": "VASP 6.6.1, with our DFT code for the band gap and the permittivities, and pydefect 0.10.1 for the correction"}, "notes": ["Charges from +4 to −6 were calculated, in a supercell of 72 atoms whose images lie 9.9 Å apart. There, at one mean-value k-point, away from Γ, VASP relaxed 80 defect structures with PBEsol, and then, with r²SCAN, the best at each charge that the defect held. A relaxation stops, often at its first step in the second functional, once it is predicted to gain under 4 meV more in the first or 8 meV in the second, and that gain is counted. One that runs out of steps may have up to 50 meV left. The size correction (after Kumagai and Oba) uses a static permittivity of 7.8 to 10.6 by axis.", "At a charge of −4 or above, the vacancy's holes can bond the anions around it in many ways. So further starting structures brought those anions together, or moved one towards the empty site. The most promising new structures, if any, were also relaxed in r²SCAN, and count where it finds them clearly lower. A still lower one isn't ruled out.", "Each charge's spin was chosen at a k-point that splits degenerate levels, and in PBEsol unless another came close there, so a higher one may be the true one. Only the nearest neighbours are listed, so longer bonds may be left out.", "The remaining notes are on the crystal's structure and ground state.", "The gap in r²SCAN is typically 20 to 30% too narrow, by our tests."], "caution": "Some of these results are doubtful; see the notes after them.", "structure": {"cell": {"a": 4.969, "c": 9.096}, "sites": [["Mg", "2b", 0, 0, 0], ["Ge", "2c", "1/3", "2/3", 0.25], ["Te", "2d", "2/3", "1/3", 0.25], ["O", "12i", 0.0045, 0.359, 0.1354]], "relaxed_in": "r²SCAN", "starting_structure": "a calculated one from the Alexandria database"}, "values": {"host_band_gap_eV": 4.73, "stable_charges": [3, 2, 0, -1, -2, -4], "further_charges_may_be_stable": true, "transition_levels": [{"charges": "+3/+2", "above_valence_band_eV": 1.6, "below_conduction_band_eV": 3.13}, {"charges": "+2/0", "above_valence_band_eV": 1.65, "below_conduction_band_eV": 3.08}, {"charges": "0/-1", "above_valence_band_eV": 2.99, "below_conduction_band_eV": 1.74}, {"charges": "-1/-2", "above_valence_band_eV": null, "below_conduction_band_eV": null}, {"charges": "-2/-4", "above_valence_band_eV": null, "below_conduction_band_eV": null}]}, "ground_state": {"method": "r²SCAN", "program": "our DFT code", "energy_above_hull_meV_per_atom": 0, "magnetic_order": "none"}, "notes_on_the_results": {"notes": ["VASP then ran HSE06 on ten of the defect's structures and on the perfect cell, with the atoms held. Those are the states that were stable in r²SCAN or might become so, and the hybrid hasn't tested any other charge. The valence-band top is the perfect cell's highest level, moved by r²SCAN's step from its k-point to the true top, and the gap of 4.7 eV is HSE06's by our DFT code. These values leave out spin–orbit coupling, which hardly changes the ground state's gap.", "A hybrid can put a charge's structures and spins in another order than r²SCAN does, and tends to favour bonds between anions. So any other one that r²SCAN had relaxed was to be repeated too, if by r²SCAN's differences of energy it would come within 0.2 eV of being stable in HSE06, within 0.5 eV at a charge that HSE06 hadn't yet run, or within 0.8 eV where it has more such bonds than r²SCAN's choice. That added five runs, at a charge of −1, −2, −3 and −4. For the charge of −2, a state with one more such bond and no unpaired electron lies 0.31 eV below the first one that HSE06 ran, and takes its place. r²SCAN had put it 0.13 eV above its own choice. For the charge of −4, a state with one more such bond and no unpaired electron lies 0.80 eV below the first one that HSE06 ran, and takes its place. r²SCAN had put it about as low as its own choice.", "As the Fermi level rises through the gap, the defect's charge goes from +3 to +2, then 0, then −1, then −2, then −4. (+3/+2) lies 1.60 eV above the valence-band top and 3.13 eV below the conduction-band bottom. (+2/0) lies 1.65 eV above the valence-band top and 3.08 eV below the conduction-band bottom. It takes more than one electron at once, but there the charge +1 lies 0.05 eV higher, so near that a negative U isn't shown. (0/−1) lies 2.99 eV above the valence-band top and 1.74 eV below the conduction-band bottom.", "At a charge of −4, its 6 nearest O (at first 1.93 Å away) move by up to 0.3 Å outwards and 0.2 Å inwards, and two O have formed a bond of 1.50 Å. At a charge of −2, one O atom nearby moves 1.7 Å, into the empty site, and then has 2 O at 1.44 to 1.51 Å. At a charge of −1, with one unpaired electron and 93% of the atoms' spin on two O, its 6 nearest O (at first 1.93 Å away) move by up to 0.1 Å outwards and 0.2 Å inwards, and 4 atoms have between them formed 2 O–O bonds of 1.49 Å. At a charge of 0, its 6 nearest O (at first 1.93 Å away) move about 0.15 Å inwards, and 6 atoms have between them formed 3 O–O bonds of 1.49 Å. At a charge of +2, with two unpaired electrons and 85% of the atoms' spin on four O, its 6 nearest O (at first 1.93 Å away) move by 0.1 to 0.5 Å inwards, and 6 atoms have between them formed 3 O–O bonds of 1.35 to 1.41 Å. At a charge of +3, with one unpaired electron and 91% of the atoms' spin on two O, one O atom nearby moves 1.7 Å, into the empty site, and then has 2 O at 1.42 to 1.45 Å, while one other O atom moves 1.2 Å towards the site, and 6 atoms have between them formed 4 O–O bonds of 1.35 to 1.45 Å.", "At a charge of +2, HSE06 leaves a force of 1.6 eV/Å, net of any in the perfect cell, on an atom, so that state might gain up to some tenths of an eV by relaxing.", "The study in r²SCAN has these doubts, which the hybrid hasn't tested. With the Fermi level at the conduction-band bottom, Ge on Te's site and a distant vacancy of Ge together cost 7.1 eV less, so there this vacancy may turn into such a pair.", "HSE06 often makes so wide a gap too narrow, by a few tenths of an eV or, in the widest, by over 2 eV, so levels may lie further from one edge or both than is given, and one just inside the true gap may be missed.", "Separate calculations, on this crystal or similar ones, suggest that, at a charge of −1, −2, −3, −4, −5 or −6, the vacancy may have a lower structure than this search found. So the values that this is estimated to change most aren't given, and others may be off by some tenths of an eV. The other values and notes are for the structures that were found, which may persist behind a barrier that wasn't calculated."], "on_the_method": {"known_error": "This sort of defect wasn't checked systematically, but donors' levels deeper than 0.1 eV were 0.3 eV from measured ones on average, and anion vacancies' 0.5 eV."}}, "run_times": {"this_property": ["Our DFT code, r²SCAN single point (18 atoms, 75 k-points): 8 s on 4 vCPUs (Intel Xeon Platinum 8488C).", "Our DFT code, HSE06 single point with band energies (18 atoms, 32 k-points, bands at 3 k-points): 45 s on 16 vCPUs (Intel Xeon Platinum 8488C).", "Our DFT code, r²SCAN single point with band energies (18 atoms, 144 k-points, bands at 4 k-points): 15 s on 4 vCPUs (Intel Xeon 6975P-C).", "Our DFT code, r²SCAN DFPT Γ-point phonons, permittivity and Born charges with their ground state (18 atoms, 75 k-points, further k-points of its own for the field's response): 29 s on 16 vCPUs (AMD EPYC).", "pydefect, finite-size charge corrections, 108 runs: 1 to 3 s each on 4 vCPUs, summing to 4.3 min.", "Its runs, timed or not, include those on the perfect crystal, and the semilocal search for the defect's structures."]}}